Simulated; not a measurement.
{"formula": "Mg3Pd2Sn3", "space_group": "Cmcm", "property": "orbital make-up of the electronic states", "method": {"name": "r²SCAN, with Löwdin's projections of the states", "program": "our DFT code", "known_error": "In our tests on 61 crystals, our DFT code and VASP agreed within 0.05 eV on a centre and 1 point on a share nine times in ten, but another choice of orbitals often changes a share by 10 to 60% of itself, and typically moves a centre by 0.1 eV, or by 0.3 for an early metal's d and 0.7 for a metal's p."}, "notes": ["Our DFT code projects the states on free atoms' orbitals, made orthogonal by Löwdin's method, and our own script averages over energy, so counts and shares are approximate.", "A shell's centre is the mean energy of the middle 80% of its filled states, over all its element's atoms, and its marks are the means around their 10% and 90% points. Its count includes its share of the bonds, so a formally empty shell has one too.", "Energies are from the Fermi level, and states are counted down to −12 eV, or −17 for Sn 5s and Sn 5p. A shell may have gaps between its marks, so its centre is a mean and needn't be a level. Weight in a distant band can pull a mark far out, and the centre too.", "Densities of states are of both spins, and are converged to about 5%, except beside narrow peaks and in dips. Those at the Fermi level are averaged over about 0.1 eV, so beside a steep edge they take in its tail.", "The rest of the states lies in shells that aren't named, such as most elements' outer s, or in no orbital, as between the atoms. Most metals' empty p shells aren't projected on, so their neighbours' counts and shares take in part of that weight.", "These states are calculated without spin–orbit coupling, which would split Sn 5p.", "The remaining notes are on the crystal's structure and ground state.", "r²SCAN puts grey tin, the reference for Sn, about 0.1 eV per atom too far below white tin, the metal (against the real difference in Mehl et al., arXiv:2010.07168). So a metal's formation energy can be about 0.1 eV too high for each Sn atom, as our fit to measured intermetallics also finds, with a wide scatter. That changes its energy above the hull only where elemental Sn is a competing phase."], "values": {"filled_shells": {"Pd 4d": {"electrons_per_atom": 9.5, "centre_eV": -3.58, "lower_mark_eV": -4.7, "upper_mark_eV": -2.3}, "Sn 5s": {"electrons_per_atom": 1.6, "centre_eV": -7.58, "lower_mark_eV": -9.7, "upper_mark_eV": -2.3}, "Sn 5p": {"electrons_per_atom": 3.3, "centre_eV": -3.0, "lower_mark_eV": -6.0, "upper_mark_eV": -0.6}}, "states_at_the_fermi_level_per_eV_per_atom": 0.43, "mean_states_per_eV_per_atom_in_ranges_from_the_fermi_level": {"−1.5 to 0 eV": 0.4, "−0.3 to 0 eV": 0.43, "0 to 0.3 eV": 0.42, "0 to 1.5 eV": 0.3}, "shares_at_the_fermi_level_percent": {"Sn 5p": 59, "Pd 4d": 14, "Sn 5s": 5, "the rest": 22}, "states_at_the_fermi_level_per_eV_per_atom_of_its_element": {"Pd 4d": 0.24, "Sn 5s": 0.054, "Sn 5p": 0.68}}, "structure": {"cell": {"a": 4.246, "b": 9.844, "c": 16.251}, "sites": [["Mg", "4c", 0, 0.1759, 0.25], ["Mg", "8f", 0, 0.4443, 0.1271], ["Pd", "8f", 0, 0.2689, 0.6164], ["Sn", "4c", 0, 0.8874, 0.25], ["Sn", "8f", 0, 0.1376, 0.035]], "relaxed_in": "r²SCAN", "starting_structure": "a calculated one from the Alexandria database"}, "ground_state": {"method": "r²SCAN", "program": "our DFT code", "energy_above_hull_meV_per_atom": 86, "magnetic_order": "none"}, "notes_on_the_results": {"notes": ["Within 1.5 eV of the Fermi level the density of states, per eV and atom and averaged over about 0.1 eV, is highest (0.54) at −1.45 eV. Within 1.5 eV of the Fermi level it is lowest (0.23) at +0.90 eV."]}, "run_times": {"this_property": ["Our DFT code, r²SCAN single point with density of states (16 atoms, 243 k-points, 1,156-point k-mesh for the density of states): 78 s on 16 vCPUs (Intel Xeon)."]}}